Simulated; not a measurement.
{"formula": "LiAl", "space_group": "Fd-3m", "property": "Seebeck coefficient against doping and temperature", "of": {"carriers": "electrons"}, "method": {"name": "Boltzmann equation at a constant relaxation time, on HSE06's bands with spin–orbit coupling, as our own script fitted them to its levels and r²SCAN's", "program": "The DFT code and BoltzTraP2 26.3.1", "known_error": "In our tests on five undoped semimetals at 300 K, it had the wrong sign in two, and missed the measured coefficients by 8 to 79 μV/K, while it gave another, Fe₂VAl, a false gap of about 1 eV. In later tests with the DFT code on ScAs and WSi₂, whose bands overlap by over 1 eV, it had the right signs, and missed their small coefficients by up to 7 μV/K. Our only test on a doped crystal whose bands overlap by over 0.1 eV in r²SCAN was Cu₃SbSe₄, which is really a semiconductor, and there it missed measured coefficients by up to 370 μV/K."}, "notes": ["BoltzTraP2 interpolated the bands from 669 k-points that symmetry leaves distinct, and misses further points near the edges by about 2 meV.", "Each mass is that of one parabolic band with as many electrons and the same conductivity or Seebeck coefficient. Those are of the electrons alone, and count the undoped crystal's own among them.", "While one sign of carrier conducts, the coefficient depends on how the relaxation time changes with energy, and not on its length. The second set of values has scattering in proportion to the density of states, which in doped crystals missed measurements by more, nearly always falling short, and sometimes had the wrong sign. Among undoped semimetals it had the measured sign in CoSi, NbP, NbAs, TaAs and ScAs, but on r²SCAN's bands not in Fe₂VAl.", "Doping only moves the Fermi level in the static crystal's bands, which is crude at 10²¹ per cm³. Phonon drag and polarons are left out, and whether the crystal can be so doped or so heated isn't calculated."], "caution": "Some of these results are doubtful; see the notes after them.", "structure": {"origin_choice": 2, "cell": {"a": 6.343}, "sites": [["Li", "8a", 0.125, 0.125, 0.125], ["Al", "8b", 0.375, 0.375, 0.375]], "relaxed_in": "r²SCAN", "starting_structure": "a calculated one from the Materials Project"}, "values": {"net_doping_per_cm3": [1e+18, 1e+19, 1e+20, 1e+21], "seebeck_coefficient_microvolt_per_K": {"300 K": [-15, -15, -18, -29], "600 K": [-20, -20, -25, -50], "900 K": [-22, -22, -28, -64]}, "seebeck_coefficient_with_scattering_by_density_of_states_microvolt_per_K": {"300 K": [46, 46, 37, -9], "600 K": [73, 72, 70, 17], "900 K": [72, 72, 71, 41]}, "conductivity_over_relaxation_time_1e18_per_ohm_m_s": {"300 K": [110, 110, 110, 140], "600 K": [120, 120, 120, 150], "900 K": [130, 130, 130, 160]}, "undoped_seebeck_coefficient_microvolt_per_K": {"300 K": -15, "600 K": -19, "900 K": -22}, "undoped_seebeck_coefficient_with_scattering_by_density_of_states_microvolt_per_K": {"300 K": 47, "600 K": 73, "900 K": 72}, "undoped_conductivity_over_relaxation_time_1e18_per_ohm_m_s": {"300 K": 110, "600 K": 120, "900 K": 130}, "undoped_carriers_of_each_sign_per_cm3": {"300 K": 4e+20, "600 K": 4.6e+20, "900 K": 5.4e+20}, "fermi_level_above_the_conduction_band_bottom_eV": {"300 K": [0.08, 0.08, 0.09, 0.17], "600 K": [0.06, 0.06, 0.07, 0.16], "900 K": [0.04, 0.04, 0.05, 0.15]}, "conductivity_mass_in_electron_masses": {"300 K": [0.34, 0.34, 0.34, 0.33], "600 K": [0.34, 0.34, 0.34, 0.34], "900 K": [0.34, 0.34, 0.34, 0.34]}, "seebeck_mass_in_electron_masses": {"300 K": [2.5, 2.5, 2.5, 2.5], "600 K": [2.5, 2.5, 2.5, 2.5], "900 K": [2.5, 2.5, 2.5, 2.5]}, "highest_power_factor_over_relaxation_time_1e10_W_per_m_K2_s": {"300 K": 12, "600 K": 38, "900 K": 66}, "doping_at_that_power_factor_per_cm3": {"300 K": 1e+21, "600 K": 1e+21, "900 K": 1e+21}, "seebeck_coefficient_at_that_power_factor_microvolt_per_K": {"300 K": -29, "600 K": -50, "900 K": -64}, "overlap_of_these_bands_eV": 0.31}, "ground_state": {"method": "r²SCAN", "program": "dft", "energy_above_hull_meV_per_atom": 0, "magnetic_order": "none"}, "notes_on_the_results": {"notes": ["The bands are r²SCAN's, corrected by a fit to HSE06's own levels at 58 k-points. Near the edges the fit misses a point that is left out of it by about 1 meV, on average.", "The bands have an overlap of 0.31 eV, against an overlap of 0.40 eV in r²SCAN with spin–orbit coupling. A narrow gap or an overlap can change much with the method, and these results with it.", "Within 0.3 eV of their bottom, the conduction bands have minima at X (3 valleys, shared by 2 bands). Valleys with a barrier of under 15 meV between them count as one.", "If the real crystal has a gap, even HSE06 may leave it too narrow or closed, since the structure was relaxed without one, which can move the bonds that set it.", "The undoped crystal's own electrons and holes change the coefficient by 10 μV/K or more up to 10²¹ per cm³ at 300 K, up to 10²¹ at 600 K and up to 10²¹ at 900 K, and the second set's often at heavier doping and lower temperature too. Those values hang on the overlap, and on giving electrons and holes the same relaxation time.", "The undoped values hang on the overlap, and the coefficient above all on the assumption that electrons and holes have the same relaxation time. At 300, 600 and 900 K the two sets disagree even in its sign, so the bands alone don't settle it.", "The highest power factor is sought among the dopings of 10¹⁷ to 10²¹ per cm³ that give the coefficient the carriers' own sign, and leave the Fermi level within 0.5 eV of the overlap. At 300, 600 and 900 K it is still rising at one of those limits. At 300, 600 and 900 K its coefficient is under 100 μV/K in size, so the carriers' own conduction of heat would leave a poor thermoelectric."]}, "run_times": {"this_property": ["r²SCAN+SOC single point with band energies, 5 runs (4 atoms, 9×9×9 k-mesh): from 7 s (bands at 35 k-points) to 10 s (bands at 42 k-points) on 4 vCPUs (AMD EPYC), summing to 38 s.", "r²SCAN+SOC single point with band energies, 3 runs (4 atoms, 9×9×9 k-mesh): from 8 s to 9 s (both of those: bands at 253 k-points) on 16 vCPUs (AMD EPYC), summing to 26 s.", "Gaussian-process model of a hybrid's correction to the bands, 3 runs: 2 s each on 4 vCPUs (AMD EPYC), summing to 6 s.", "HSE06+SOC single point with band energies, 2 runs (4 atoms, 5×5×5 k-mesh, light settings): 8 s (bands at 28 k-points) and 8 s (bands at 20 k-points) on 16 vCPUs (AMD EPYC).", "BoltzTraP2, band interpolation and Boltzmann transport (4 atoms, 6 bands, 669 irreducible k-points): 36 s on 4 vCPUs (AMD EPYC).", "BoltzTraP2, band interpolation and search for valleys (4 atoms, 6 bands, 669 irreducible k-points): 41 s on 4 vCPUs (AMD EPYC).", "Together these used 19 vCPU-minutes."]}}